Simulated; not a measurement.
{"formula": "SrNi2Si2", "space_group": "Cmcm", "property": "orbital make-up of the electronic states", "method": {"name": "r²SCAN, with Löwdin's projections of the states", "program": "our DFT code", "known_error": "In our tests on 61 crystals, our DFT code and VASP agreed within 0.05 eV on a centre and 1 point on a share nine times in ten, but another choice of orbitals often changes a share by 10 to 60% of itself, and typically moves a centre by 0.1 eV, or by 0.3 for an early metal's d and 0.7 for a metal's p."}, "notes": ["Our DFT code projects the states on free atoms' orbitals, made orthogonal by Löwdin's method, and our own script averages over energy, so counts and shares are approximate.", "A shell's centre is the mean energy of the middle 80% of its filled states, over all its element's atoms, and its marks are the means around their 10% and 90% points. Its count includes its share of the bonds, so a formally empty shell has one too.", "Energies are from the Fermi level, and states are counted down to −12 eV, or −17 for Si 3p. A shell may have gaps between its marks, so its centre is a mean and needn't be a level. Weight in a distant band can pull a mark far out, and the centre too.", "Densities of states are of both spins, and are converged to about 5%, except beside narrow peaks and in dips. Those at the Fermi level are averaged over about 0.1 eV, so beside a steep edge they take in its tail.", "The rest of the states lies in shells that aren't named, such as most elements' outer s, or in no orbital, as between the atoms. Most metals' empty p shells aren't projected on, so their neighbours' counts and shares take in part of that weight.", "The empty d shell of Sr is projected on for the shares, and not for the counts.", "The d shell of Sr is wide enough to take in part of the neighbours' states, so its weight at the Fermi level can be too high."], "values": {"filled_shells": {"Ni 3d": {"electrons_per_atom": 8.9, "centre_eV": -2.43, "lower_mark_eV": -4.0, "upper_mark_eV": -1.2}, "Si 3p": {"electrons_per_atom": 3.2, "centre_eV": -3.31, "lower_mark_eV": -6.2, "upper_mark_eV": -0.8}}, "states_at_the_fermi_level_per_eV_per_atom": 0.35, "mean_states_per_eV_per_atom_in_ranges_from_the_fermi_level": {"−1.5 to 0 eV": 0.61, "−0.3 to 0 eV": 0.37, "0 to 0.3 eV": 0.34, "0 to 1.5 eV": 0.38}, "shares_at_the_fermi_level_percent": {"Ni 3d": 42, "Si 3p": 32, "Sr 4d": 14, "the rest": 12}, "states_at_the_fermi_level_per_eV_per_atom_of_its_element": {"Sr 4d": 0.25, "Ni 3d": 0.36, "Si 3p": 0.28}}, "structure": {"cell": {"a": 6.401, "b": 5.305, "c": 10.607}, "sites": [["Sr", "4c", 0, 0.2061, 0.25], ["Ni", "8e", 0.2052, 0, 0], ["Si", "8f", 0, 0.31, 0.573]], "relaxed_in": "r²SCAN", "starting_structure": "a calculated one from the Open Quantum Materials Database"}, "ground_state": {"method": "r²SCAN", "program": "our DFT code", "energy_above_hull_meV_per_atom": 0, "magnetic_order": "none"}, "notes_on_the_results": {"notes": ["Within 1.5 eV of the Fermi level the density of states, per eV and atom and averaged over about 0.1 eV, is highest (1.49) at the lower end of that range. Within 1.5 eV of the Fermi level it is lowest (0.32) at −0.05 eV."]}, "run_times": {"this_property": ["Our DFT code, r²SCAN single point with density of states, 2 runs (10 atoms, 324 k-points, 1,792-point k-mesh for the density of states): 21 to 28 s each on 16 vCPUs (AMD EPYC).", "Of these, the runs added for the analysis of the shells (methods run: r²SCAN) used 5.6 vCPU-minutes.", "Of these, the runs added for the analysis of the Fermi level (methods run: r²SCAN) used 7.5 vCPU-minutes.", "A calculation may also rest on runs that weren't added for it."]}}